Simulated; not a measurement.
{"molecule": "SePh2", "what": "The cross section and rate for the ionisation of diphenylselenium by electrons, with its polarisability, in the gas", "formula": "C12H10Se", "ligands": {"Ph": "phenyl"}, "about": "Each species is calculated as one molecule in vacuum, in its lowest form found. Molecules are chosen to fill series, and some have never been made.", "series": ["The ions of MPh2, in the gas", "The ions of SePhX, in the gas", "The ions of SeX2, in the gas", "The ions of SeH₂₋ₙPhₙ, in the gas", "The ions of SeMe₂₋ₙPhₙ, in the gas", "The ions of SePh₂₋ₙClₙ, in the gas"], "method": {"structure": "The lowest form found of the neutral, a singlet, from starts that the learned potential OrbMol-v2 proposed. It was relaxed in ωB97X-D3(BJ), in PySCF.", "cross_section": "The binary-encounter-Bethe (BEB) model of Kim and Rudd (Phys. Rev. A 50, 3954), a formula with no fitted constant, on the binding and kinetic energies of Hartree–Fock orbitals from PySCF 2.15.1. Those are in def2-TZVP. The level with the largest share (93%) of the orbital that ωB97X-D3(BJ)'s ion lacks is moved to ωB97M-V's vertical ionisation energy, as is any that lies above that, and the others keep Hartree–Fock's energies, which are often too deep. The rates depend strongly on those levels, so they're rougher than the peak. It's the total over all the ions that a collision gives, but leaves out excitation followed by autoionisation. Orbitals of like energies are listed together. Atoms beyond Ne have that basis uncontracted, and SBKJC core potentials, after Huo and Kim (Chem. Phys. Lett. 319, 576). Ionisation from those cores is left out.", "on_G₀W₀'s_levels": "The same sum, on ωB97X-D3(BJ)'s orbitals in that basis, with their binding energies from PySCF's G₀W₀ (density-fitted, by analytic continuation), and with no level moved. Each estimates a band of the photoelectron spectrum, without spin–orbit coupling, though beyond about 20 eV a real band often breaks up into satellites. Levels that DFT puts deeper than 40 eV only keep DFT's energies, and are marked so. A level's make-up is Löwdin's, in the free atoms' orbitals.", "dipole_and_polarisability": "ωB97M-V without its VV10 term, in PySCF, with all electrons in x2c-TZVPPall and diffuse functions. The polarisability is the electronic part alone, from the dipole in small static fields."}, "checks_against_measurements": ["On 13 measured peak cross sections of main-group molecules (etchants, CO2 and halides of Si, Ga, Ge and Sn), BEB on Hartree–Fock's levels is off by a mean of 1.54 Å² (20.6%), and it misses the limits that were set beforehand (20% in values, 50% in their differences, and 85% of those with the right sign). Its mean signed error is -9.8%, and its largest is 3.71 Å². Its differences between related molecules are 38% off, and 10 of the 11 that are clearly not zero have the right sign. On those 13, BEB on G₀W₀'s levels is off by 22.7%, and misses the limits too. On 7 more (alcohols, oxides of nitrogen and C2H2), which are too few to judge, the two are off by 12.5% and 20.6%, or 16.1% and 19.5% with a rough value for SiMe4.", "The rates, and the cross sections away from the peak, aren't checked.", "On 240 measured photoelectron bands up to 20 eV, of 50 small closed-shell molecules with no metal (matched in order), G₀W₀ is off by a mean of 0.24 eV (1.6%) and at most 1.0 eV, which passes the limit of 3% that was set beforehand. On 58 measured first bands of closed shells, many with heavy atoms, G₀W₀ is off by a mean of 0.15 eV (1.3%) and at most 0.5 eV, which passes the limit of 3% that was set beforehand. Radicals' aren't checked.", "On 16 measured polarisabilities (of hydrides, halides, three metallocenes and OsO4), ωB97M-V is off by a mean of 0.31 Å³ (3.6%), which passes the limit of 6% that was set beforehand, as do its trends. It had no case like this one, so this counts as unchecked."], "vertical_ionisation_energy_eV": {"ωB97M-V": 7.72, "PBE0-D3(BJ)": 7.52, "r²SCAN-D4": 7.43, "B2GP-PLYP-D3(BJ)": 7.67}, "Hartree–Fock_orbitals_[binding_eV,kinetic_eV,electrons]": [[7.9, 25.1, 2, "moved to the ionisation energy"], [9.3, 28.1, 4], [9.5, 27.7, 2], [10.4, 22.9, 2], [11.8, 27.0, 2], [12.7, 35.2, 2], [13.6, 37.0, 4], [14.0, 25.5, 4], [14.8, 32.5, 2], [15.5, 32.0, 2], [16.1, 32.1, 4], [17.0, 34.0, 2], [17.2, 37.1, 6], [19.0, 26.6, 4], [21.4, 35.2, 2], [22.5, 38.9, 6], [24.9, 28.1, 2], [27.7, 42.4, 6], [28.6, 34.4, 2], [31.5, 38.5, 4], [306.0, 435.9, 24]], "BEB_cross_section_Å²": {"8 eV": 0.0769, "10 eV": 0.966, "12 eV": 2.76, "15 eV": 5.88, "20 eV": 11.7, "30 eV": 20.4, "50 eV": 27.5, "70 eV": 28.9, "100 eV": 27.8, "200 eV": 21.8, "500 eV": 12.7, "1000 eV": 7.64}, "its_peak": {"eV": 71, "Å²": 28.9}, "BEB_rate_coefficient_for_Maxwellian_electrons_m³_per_s": {"kT = 2 eV": {"value": 1.4e-15, "with_the_methods'_highest_and_lowest_ionisation_energies": [1.4e-15, 1.5e-15]}, "kT = 3 eV": {"value": 8.7e-15, "with_the_methods'_highest_and_lowest_ionisation_energies": [8.7e-15, 9.3e-15]}, "kT = 5 eV": {"value": 4.7e-14, "with_the_methods'_highest_and_lowest_ionisation_energies": [4.7e-14, 4.8e-14]}, "kT = 10 eV": {"value": 2.2e-13, "with_the_methods'_highest_and_lowest_ionisation_energies": [2.2e-13, 2.2e-13]}}, "on_G₀W₀'s_levels": {"G₀W₀_levels_[binding_eV,kinetic_eV,electrons,make-up]": [[7.8, 25.0, 2, "59% Se 4p, 39% C 2p"], [9.3, 30.3, 4, "96% C 2p"], [9.4, 29.6, 2, "94% C 2p"], [9.9, 26.1, 2, "66% C 2p, 31% Se 4p"], [11.0, 29.2, 2, "46% C 2p, 40% Se 4p"], [11.7, 36.4, 2, "66% C 2p"], [12.4, 37.8, 4, "68% C 2p, 30% H 1s"], [12.7, 27.2, 2, "91% C 2p"], [13.0, 31.7, 2, "75% C 2p"], [13.2, 27.8, 2, "79% C 2p"], [14.0, 31.8, 2, "70% C 2p"], [14.6, 32.9, 4, "72% C 2p, 24% H 1s"], [15.3, 37.2, 6, "72% C 2p"], [15.5, 36.1, 2, "56% C 2p, 24% H 1s"], [17.1, 27.0, 4, "58% C 2p, 25% H 1s"], [18.8, 36.6, 2, "52% C 2p, 22% C 2s"], [19.6, 39.5, 6, "52% C 2p, 30% C 2s"], [21.4, 31.0, 2, "37% C 2p, 30% Se 4s"], [23.6, 43.2, 6, "59% C 2s, 27% C 2p"], [24.2, 32.1, 2, "44% C 2s, 28% C 2p"], [26.4, 38.8, 4, "72% C 2s"], [280.0, 435.4, 24, "99% C 1s", "DFT's"]], "BEB_cross_section_Å²": {"8 eV": 0.0578, "10 eV": 0.967, "12 eV": 2.92, "15 eV": 6.8, "20 eV": 13.8, "30 eV": 23.9, "50 eV": 31.5, "70 eV": 32.7, "100 eV": 31.3, "200 eV": 24.3, "500 eV": 14.0, "1000 eV": 8.45}, "its_peak": {"eV": 68, "Å²": 32.7}, "BEB_rate_coefficient_for_Maxwellian_electrons_m³_per_s": {"kT = 2 eV": 1.5e-15, "kT = 3 eV": 9.9e-15, "kT = 5 eV": 5.4e-14, "kT = 10 eV": 2.5e-13}, "agreement": "Its first level, at 7.79 eV, is 1% above ωB97M-V's vertical ionisation energy. Its peak is 13% above that on Hartree–Fock's levels, and its rate at kT = 3 eV is 13% above theirs."}, "in_ωB97M-V": {"dipole_moment_D": 1.45, "mean_polarisability_Å³": 25.3}, "atoms_in_ωB97X-D3(BJ)_Å": "Se 0.000 0.000 0.000; C 1.799 -2.224 -0.086; C 2.567 -3.261 0.451; C 2.646 -3.431 1.834; C 1.947 -2.566 2.681; C 1.163 -1.543 2.150; C 1.092 -1.367 0.763; H 1.754 -2.073 -1.168; H 3.115 -3.930 -0.217; H 3.254 -4.237 2.254; H 2.005 -2.696 3.766; H 0.606 -0.872 2.810; C 1.931 1.689 1.335; C 2.322 2.781 2.109; C 1.364 3.660 2.623; C 0.011 3.436 2.369; C -0.388 2.332 1.610; C 0.572 1.461 1.088; H 2.679 1.008 0.922; H 3.384 2.952 2.304; H 1.675 4.520 3.223; H -0.744 4.116 2.773; H -1.449 2.141 1.430", "run_times": ["ωB97X-D3(BJ) relaxations of a neutral species, with its vibrations, and its single points in four functionals and with spin–orbit coupling, and its ions at that structure, its Hartree–Fock orbitals and its dipole in small fields, in PySCF (23 atoms): 1,420 s on 16 vCPUs (AMD EPYC).", "ωB97X-D3(BJ) single points of a neutral and its cation, with the neutral's Hartree–Fock orbitals and G0W0 levels, in PySCF (23 atoms): 308 s on 16 vCPUs (AMD EPYC)."]}